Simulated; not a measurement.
{"formula": "SrBi4S7", "space_group": "Cm", "property": "band gap under pressure", "method": {"name": "r²SCAN+rVV10, from cells of slightly less and more volume with the shape and atoms relaxed, at 0 K", "program": "dft", "known_error": "In our tests of r²SCAN on nine mostly stiff crystals without moments, the gap's dE/d ln V was on average 1.0 eV from the measured one and its dE/dP 7 meV per GPa, though a soft crystal's error per GPa can be many times that."}, "notes": ["The slopes leave out spin–orbit coupling, which can change them.", "The remaining notes are on the crystal's structure and ground state.", "Without spin–orbit coupling, the gap in r²SCAN+rVV10 of a compound of Pb, Bi or Po can be far wider than the real one, as it is in PbTe and Bi₂Te₃.", "With spin–orbit coupling a gap in r²SCAN+rVV10 is usually too narrow, so it needn't be nearer the real one than the gap without."], "caution": "Some of these results are doubtful; see the notes after them.", "values": {"gap_slope_with_pressure_meV_per_GPa": -41.0, "gap_slope_with_log_volume_eV": 1.61, "least_direct_gap_slope_with_log_volume_eV": 1.23, "hydrostatic_bulk_modulus_GPa": 39.3}, "structure": {"cell": {"a": 13.95, "b": 4.025, "c": 11.572, "beta": 102.98}, "sites": [["Sr", "2a", 0, 0, 0], ["Bi", "2a", 0.1485, 0, 0.4674], ["Bi", "2a", 0.2497, 0, 0.8687], ["Bi", "2a", 0.4378, 0, 0.5933], ["Bi", "2a", 0.7695, 0, 0.198], ["S", "2a", 0.0708, 0, 0.6774], ["S", "2a", 0.1468, 0, 0.2313], ["S", "2a", 0.3769, 0, 0.0832], ["S", "2a", 0.5137, 0, 0.4023], ["S", "2a", 0.6483, 0, 0.9776], ["S", "2a", 0.808, 0, 0.4601], ["S", "2a", 0.8453, 0, 0.7809]], "relaxed_in": "r²SCAN+rVV10", "starting_structure": "a calculated one from the Alexandria database"}, "ground_state": {"method": "r²SCAN+rVV10", "program": "dft", "energy_above_hull_meV_per_atom": 36, "band_gap_eV": 1.29, "band_gap_with_spin_orbit_eV": 0.74, "magnetic_order": "none"}, "notes_on_the_results": {"notes": ["With 2% less and more volume (steps of 0.02 in ln V), and the shape and atoms relaxed, the pressure changes by +0.85 and −0.72 GPa, which is a bulk modulus of 39.3 GPa. Each 1% of volume changes a by 0.26%, b by 0.25% and c by 0.47%, and the angles too.", "The r²SCAN+rVV10 gap changes by −30 meV when squeezed and by +35 meV when stretched, so dE/d ln V is 1.61 eV and dE/dP is −41.0 meV per GPa.", "The least direct gap changes by −22 meV when squeezed and by +27 meV when stretched, so its dE/d ln V is 1.23 eV and its dE/dP is −31.3 meV per GPa.", "Its elastic constants didn't settle whether the structure is mechanically stable, and these results are for it with its symmetry kept."]}, "run_times": {"this_property": ["r²SCAN+rVV10 relaxation in a fixed cell, 9 runs (12 atoms, 144 k-points): from 19 s (4 steps) to 61 s (6 steps) on 16 vCPUs, summing to 5.6 min.", "r²SCAN+rVV10 single point with band energies, 3 runs (12 atoms, 36 k-points, bands at 54 k-points): 12 to 13 s each on 16 vCPUs (AMD EPYC), summing to 37 s.", "Together these used 1.7 vCPU-hours."]}}